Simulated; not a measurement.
{"formula": "CuSb2Xe4F20", "space_group": "I-4", "property": "relaxed structure and formation energy", "method": {"name": "r²SCAN+rVV10", "program": "dft", "known_error": "On crystals of molecules or chains in our tests, it missed measured formation enthalpies by 0.07 eV per atom and volumes by 3% on average; but in 131 F-rich crystals, r²SCAN+rVV10, mostly without a U, made every volume smaller than the measured one, by 6% on average. Its competing phases and elements may have used any of our builds. Put on one zero, their energies agreed within 0.13 meV per atom in nine of ten, but about one magnetic run in fifty ended in another state."}, "notes": ["A learned potential took the relaxation's first steps, and DFT finished it. No distortion of lower symmetry was looked for, except any that an order of spins or orbitals brings, so the crystal may be unstable against one.", "The values with spin–orbit coupling rest on a further run, with no atom moved and the spins started along c. All the others leave it out.", "The hull is built from a list of measured and predicted phases of these elements, in the same method. Most of those were relaxed by a learned potential and then loosely by DFT, which in a few left the potential's cell as it was.", "In our tests the cohesive energies of 22 transition metals missed by 0.4 eV per atom on average, and a compound carries its elements' errors in proportion.", "A label such as Sb1 counts that element's sites, in the structure's order.", "Our list of phases has no other structure of this formula, so none was compared.", "Without a U, the gap in r²SCAN+rVV10 of a compound with moments on an open d shell can be several times too narrow.", "r²SCAN+rVV10 can choose the wrong magnetic order, or give one to a crystal that really has none."], "caution": "Some of these results are doubtful; see the notes after them.", "structure": {"cell": {"a": 10.731, "c": 8.249}, "sites": [["Cu", "2a", 0, 0, 0], ["Sb", "2b", 0, 0, 0.5], ["Sb", "2c", 0, 0.5, 0.25], ["Xe", "8g", 0.1553, 0.2727, 0.8675], ["F", "4e", 0, 0, 0.2676], ["F", "4f", 0, 0.5, 0.0196], ["F", "8g", 0.0265, 0.1757, 0.0161], ["F", "8g", 0.0512, 0.1683, 0.503], ["F", "8g", 0.1176, 0.6312, 0.2558], ["F", "8g", 0.1361, 0.768, 0.7755]], "relaxed_in": "r²SCAN+rVV10", "before_relaxation": {"source": "a measured one from the Crystallography Open Database", "space_group": "I-4", "cell": {"a": 11.089, "c": 8.278}, "sites": [["Cu", "2a", 0, 0, 0], ["Sb", "2b", 0, 0, 0.5], ["Sb", "2c", 0, 0.5, 0.25], ["Xe", "8g", 0.1522, 0.268, 0.8614], ["F", "4e", 0, 0, 0.2699], ["F", "4f", 0, 0.5, 0.0251], ["F", "8g", 0.0349, 0.1694, 0.0093], ["F", "8g", 0.074, 0.1497, 0.5035], ["F", "8g", 0.1065, 0.6295, 0.2548], ["F", "8g", 0.138, 0.7535, 0.782]]}}, "values": {"formation_energy_eV_per_atom": -1.635, "energy_above_hull_meV_per_atom": 0, "cohesive_energy_eV_per_atom": 2.65, "band_gap_eV": 1.45, "gap_is_direct": true, "least_direct_gap_eV": 1.45, "density_g_per_cm3": 4.24, "volume_Å3_per_atom": 17.59, "magnetic_order": "ferromagnetic", "kind_of_order_is_decided_in_this_method": false, "net_moment_μB_per_formula_unit": 1.0, "formation_energy_with_spin_orbit_eV_per_atom": -1.642, "band_gap_with_spin_orbit_eV": 1.45, "dimensions_of_bonding": 1, "is_polar": false, "nearest_neighbours_Å": {"Sb–F": 1.89, "Cu–F": 1.91, "Xe–F": 1.95}, "neighbours": {"Cu": "6 F (4 at 1.91 and 2 at 2.21 Å) [CuF₆ octahedron, uneven bonds, angles 86 to 94°]", "Sb1 and Sb2": "6 F at 1.89 to 1.92 Å [SbF₆ octahedron]", "Xe": "2 F at 1.95 and 2.12 Å (178° apart)", "F1": "1 Sb at 1.92 Å and 1 Cu at 2.21 Å (Sb–F–Cu 180°)", "F2, F4 and F5": "1 Sb at 1.89 to 1.90 Å", "F3": "1 Cu at 1.91 Å and 1 Xe at 2.12 Å (Cu–F–Xe 123°)", "F6": "1 Xe at 1.95 Å"}, "lowest_mixture_of_other_formulas": [{"formula": "SbXe2F9", "space_group": "Cc", "share_of_atoms": 0.667, "formation_energy_eV_per_atom": -1.598, "structure_is_from": "the Materials Project"}, {"formula": "SbXeF7", "space_group": "P2_1/c", "share_of_atoms": 0.167, "formation_energy_eV_per_atom": -1.894, "structure_is_from": "the Materials Project"}, {"formula": "CuF3", "space_group": "R-3c", "share_of_atoms": 0.148, "formation_energy_eV_per_atom": -1.698, "structure_is_from": "our own calculations"}, {"formula": "Xe", "space_group": "P6_3/mmc", "share_of_atoms": 0.018, "formation_energy_eV_per_atom": -0.171, "structure_is_from": "the Materials Project"}], "energy_above_that_mixture_meV_per_atom": 0}, "measured": ["Measured at 200 K: a = 11.089 Å and c = 8.278 Å (Inorganic Chemistry, 2008; COD 4304692). The relaxed volume is 6.7% smaller. In the measured cell, the relaxed fractional coordinates put the farthest atom 0.33 Å from its measured place."], "notes_on_the_results": {"notes": ["Its volume ends 7% smaller than in the measured structure from which it began. The calculation leaves out thermal and zero-point expansion.", "Through its 6 F, Cu shares corners with 2 Sb. Through its 6 F, Sb1 shares corners with 2 Cu. Through its 6 F, Sb2 shares no corner. That count leaves out Xe.", "The strongest bonds, judged by their lengths, form chains and separate SbF₆ groups, and the shortest contact between those is F–F at 2.71 Å. That joins two of one kind of part, and not parts of different kinds.", "The formation energy is relative to fcc Cu, rhombohedral Sb, Xe atoms and F₂ molecules.", "The magnetic order is undecided, since the lowest states are too close to rank with confidence. The spins lie 8.2 Å or more apart and hardly couple, so they would be paramagnetic at all but the lowest temperatures.", "The band gap is direct, at the zone-boundary point k = (1, 0, 0). Both edges of the gap belong to the minority spin. The conduction bands are as low at a point near k = (0, 0, 0.56), to within 0.01 eV. Here k is in the reciprocal axes of the conventional cell."]}, "run_times": {"relaxation_and_ground_state": ["The learned potential PET-MAD, first guess at the structure, which DFT may not use (27 atoms): 12 s on 4 vCPUs (AMD EPYC).", "r²SCAN+rVV10 single point, 6 runs (spin-polarised): from 13 s (27 atoms, 3×3×3 k-mesh, light settings) to 36 s (54 atoms, 16 k-points, light settings) on 16 vCPUs (AMD EPYC), summing to 2.0 min.", "r²SCAN+rVV10 single point (27 atoms, 3×3×3 k-mesh, light settings): 20 s on 4 vCPUs (AMD EPYC).", "r²SCAN+rVV10 relaxation, 4 runs (spin-polarised): from 37 s (27 atoms, 96 k-points, 2 steps) to 4.6 min (54 atoms, 108 k-points, 2 steps) on 16 vCPUs (AMD EPYC), summing to 6.7 min.", "r²SCAN+rVV10 single point with band energies, 3 runs (27 atoms, spin-polarised): from 24 s (3×3×3 k-mesh, bands at 13 k-points) to 82 s (6×6×6 k-mesh, bands at 35 k-points) on 16 vCPUs (AMD EPYC), summing to 3.1 min.", "r²SCAN+rVV10+SOC single point with band energies (27 atoms, 3×3×3 k-mesh, bands at 13 k-points): 3.9 min on 16 vCPUs (AMD EPYC).", "Together these used 4.2 vCPU-hours."]}}